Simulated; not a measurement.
{"formula": "Ba4InIrO8", "space_group": "Cmmm", "property": "magnetic ordering temperature, exchange couplings and magnons", "method": {"name": "r²SCAN fit to collinear orders' energies, with a classical Monte Carlo", "program": "The DFT code and UppASD 6.0.2", "known_error": "On insulators in our tests, it came within a quarter of the measured ordering temperature for 8 of 17, and was mostly too high."}, "notes": ["These values belong to the calculated collinear order, which may well not be the real one, and another order would have others.", "The couplings are from the energies of collinear orders, with the relaxed crystal held. 10 runs were made, in cells of up to 28 atoms. The k-meshes have 45 to 50 points.", "They are fitted to E = −Σ J e·e over pairs of unit vectors, so a positive J favours parallel spins. There are 5 couplings, out to 9.3 Å, which take in those of longer bonds. They have as many terms as there are energies, so nothing tests the fit.", "The model leaves out anisotropy, which can hold a collinear order against a small gain.", "The Curie–Weiss temperature is much rougher than an ordering temperature, and can have the wrong sign where couplings compete.", "A coupling's neighbours are the number of such pairs that an atom of its first site has, on average.", "With the same couplings, quantum spins S would have mean-field and Curie–Weiss temperatures (S + 1)/S times as large as these classical ones.", "The values leave out spin–orbit coupling.", "The remaining notes are on the crystal's structure and ground state.", "The magnetic orders were compared without spin–orbit coupling, which is strong on Ir, and can change which is lowest.", "r²SCAN can choose the wrong magnetic order, or give one to a crystal that really has none."], "caution": "The crystal's structure or ground state is in some doubt; see the notes after the results.", "structure": {"cell": {"a": 5.904, "b": 13.144, "c": 5.906}, "sites": [["Ba", "4i", 0, 0.3572, 0], ["Ba", "4j", 0, 0.1421, 0.5], ["In", "2a", 0, 0, 0], ["Ir", "2c", 0.5, 0, 0.5], ["O", "4i", 0, 0.1606, 0], ["O", "4j", 0, 0.3515, 0.5], ["O", "8o", 0.2582, 0, 0.2645]], "relaxed_in": "r²SCAN", "starting_structure": "a guess, made by putting other elements into another crystal's structure, and relaxing or resizing it with learned potentials"}, "values": {"neel_temperature_K": null, "mean_field_temperature_K": 22, "curie_weiss_temperature_K": -24, "model_keeps_the_order": false, "magnon_bandwidth_meV": null, "mean_spins_with_what_they_induce_μB": {"Ir": 2.0}, "chief_couplings": [{"pair": "Ir–Ir", "distance_Å": 5.9, "neighbours": 2, "spins": "opposed", "J_meV": -1.68}, {"pair": "Ir–Ir", "distance_Å": 5.9, "neighbours": 2, "spins": "opposed", "J_meV": -1.44}, {"pair": "Ir–Ir", "distance_Å": 7.2, "neighbours": 4, "spins": "half opposed", "J_meV": 0.15}, {"pair": "Ir–Ir", "distance_Å": 8.35, "neighbours": 4, "spins": "parallel", "J_meV": -0.13}, {"pair": "Ir–Ir", "distance_Å": 9.32, "neighbours": 8, "spins": "half opposed", "J_meV": 0.0}]}, "ground_state": {"method": "r²SCAN", "program": "dft", "energy_above_hull_meV_per_atom": 0, "magnetic_order": "antiferromagnetic"}, "notes_on_the_results": {"notes": ["All of one atom's couplings add up to: Ir +5.71 meV. In such a sum each counts as positive where it favours this order. In the model, parallel spins lie 6.0 meV per spin above this order, with the structure held.", "Cooling periodic samples in UppASD finds nothing that counts as another order, but minimising the model's energy in our own scripts finds a coplanar state, such as a spiral, 0.01 meV per spin below this order. That gain is 0.3% of that state's energy. In that state the Ir–Ir pairs at 7.20 Å that are opposed in this order have a mean cosine of +0.05, and the Ir–Ir pairs at 7.20 Å that are parallel in this order have a mean cosine of +0.05.", "In a classical Monte Carlo (UppASD) a sample that wasn't shaped for the lower state orders at 5.1 K, against 22 K in mean field. Since that state isn't the collinear order that was calculated, only the mean-field figure, which is nearly the same for both, is given as a value. In two directions or three the order has next to no stiffness against a slow twist, since its couplings are weak there, or cancel. The Monte Carlo's figure then rests on what little holds the order together, and on the shape of the sample that was simulated, so it isn't given as a value. Whether and where the real crystal orders would also depend on quantum fluctuations and on the anisotropy, which is left out.", "The remaining notes are on the crystal's structure and ground state.", "Without a U, the gap in r²SCAN of a compound with moments on an open d shell can be several times too narrow.", "By the formula's charges, its Ir has four 5d electrons, and in an octahedron spin–orbit coupling usually leaves such an ion with no moment (J = 0). So the real crystal may well have no moments on Ir, and no order of them. In our tests K₂OsBr₆ and Ba₂YIrO₆ kept their moments even with the coupling, though both are really non-magnetic (Warzanowski et al., doi:10.1103/PhysRevB.108.125120, 2023; and Hammerath et al., arXiv:1707.06027, 2017)."]}, "run_times": {"this_property": ["r²SCAN single point, 10 runs (28 atoms, spin-polarised): from 11 s (45 k-points) to 20 s (50 k-points) on 16 vCPUs (AMD EPYC), summing to 2.4 min.", "UppASD, classical Heisenberg Monte Carlo temperature scan with the model's ground state (2 spins and 20 couplings per cell, supercells of some thousands of spins): 69 s on 16 vCPUs (AMD EPYC).", "Together these used 57 vCPU-minutes."]}}